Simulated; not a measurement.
{"formula": "CsNiCr2O8", "space_group": "P-1", "property": "refractive index and optical absorption", "method": {"name": "r²SCAN+U by independent particles, moved to HSE06's gap, without excitons, local fields, phonons or spin–orbit coupling", "program": "dft", "known_error": "We have no test on magnets, and in our tests on 54 other crystals with direct gaps over 1.2 eV, it missed the refractive index measured below the gap by 3% on average."}, "notes": ["The onsets share the error of HSE06's gap. In our tests on 44 magnetic insulators of 3d metals, HSE06 missed the measured gap, mostly an edge of absorption, by 0.7 eV on average, and was usually too wide.", "Coordinates of k are in the reciprocal axes of the conventional cell.", "The remaining notes are on the crystal's structure and ground state.", "In our tests on oxides, the gap in r²SCAN with a U missed measured ones by 0.5 eV on average, and was about as often too wide as too narrow.", "r²SCAN+U can choose the wrong magnetic order, or give one to a crystal that really has none."], "caution": "Some of these results are doubtful; see the notes after them.", "structure": {"cell": {"a": 5.051, "b": 5.099, "c": 8.409, "alpha": 91.67, "beta": 90.34, "gamma": 118.95}, "sites": [["Cs", "1a", 0, 0, 0], ["Ni", "1b", 0, 0, 0.5], ["Cr", "2i", 0.3407, 0.678, 0.3061], ["O", "2i", 0.0567, 0.7397, 0.361], ["O", "2i", 0.2835, 0.3537, 0.3637], ["O", "2i", 0.3228, 0.0466, 0.6307], ["O", "2i", 0.3391, 0.6707, 0.1149]], "relaxed_in": "r²SCAN+U (U = 2.4 eV on Ni and 1 eV on Cr)", "starting_structure": "a calculated one from the Alexandria database"}, "values": {"refractive_index_at_long_wavelengths": 2.17, "electronic_permittivity": 4.72, "refractive_index_at_589_nm": 2.47, "refractive_index_at_589_nm_by_polarisation": {"at 35° from c": 2.17, "at 48° from b": 2.44, "at 6° from a": 2.75}, "birefringence_at_long_wavelengths": 0.211, "birefringence_at_589_nm": 0.577, "abbe_number": null, "onset_of_direct_absorption_at_1_per_μm_eV": 2.02, "onset_above_band_gap_eV": 0.08, "onset_of_direct_absorption_at_10_per_μm_eV": 2.39, "direct_absorption_at_589_nm_per_μm": 2.0, "efficiency_of_an_ideal_solar_cell_0.5_μm_thick_by_direct_absorption_percent": 19.6}, "ground_state": {"method": "r²SCAN+U", "program": "dft", "energy_above_hull_meV_per_atom": 69, "magnetic_order": "ferromagnetic", "kind_of_order_is_decided_in_this_method": false}, "notes_on_the_results": {"notes": ["Every transition is moved up by 1.24 eV, which makes the least direct gap 1.96 eV, as in HSE06. The band gap in HSE06 is 1.94 eV, and without phonons nothing is absorbed between the two.", "The transition across r²SCAN+U's least direct gap, at a point near k = (0.12, 0.04, −0.33), is forbidden or nearly so: its Kane energy 2|p|²/m is under 0.01 eV. No transition at that point up to 3.0 eV higher has a mean Kane energy of 1 eV.", "Some polarisation reaches 1 per μm at 1.99 eV, and at 2.40 eV all of them do, a spread of 0.40 eV. The first polarisation lies nearly perpendicular to the bc plane and the last at 15° from c, 88° apart.", "Up to 9 eV, the mean ε₂, smoothed by 0.1 eV, has peaks of 3.3 at 2.7 eV, 4.9 at 4.9 eV and 5.5 at 6.5 eV.", "Light of 589 nm lies above the direct gap, so the index there is the real part of a complex one, which we haven't tested and which can change fast with the wavelength. The mean index doesn't rise from 656 nm to 486, where it is 2.38 and 2.31, so it has no Abbe number.", "Sunlight (AM1.5G) offers 16.0 mA/cm² above the band gap of 1.94 eV, of which a film 500 nm thick on a mirror, with no reflection at its front, absorbs 13.0. With only the radiative loss of a perfect absorber with that gap, a film's efficiency would be 19.6%. That is as uncertain as the absorption near the edge.", "The shift exceeds the gap that it corrects, so the strength of the absorption near the edge is uncertain. Where that absorption is strong, the index is uncertain too, even at long wavelengths. In a magnet one shift for all transitions is crude, and those within an ion's own shell, which colour many such crystals, are missing.", "The remaining notes are on the crystal's structure and ground state.", "The crystal's relaxation began in space group P-3 with 12 atoms in the primitive cell, and didn't keep that symmetry.", "The magnetic order is undecided, since the lowest states are too close to rank with confidence."]}, "run_times": {"this_property": ["HSE06 single point with band energies (12 atoms, 48 k-points, bands at 9 k-points, spin-polarised): 51 s on 16 vCPUs (Intel Xeon).", "r²SCAN+U single point with independent-particle optics (12 atoms, 224 k-points, 107 bands, k·p interpolation between the k-points, spin-polarised): 89 s on 16 vCPUs (Intel Xeon).", "r²SCAN+U single point with independent-particle optics (12 atoms, 224 k-points, 1 k-point for the optics, 32 empty bands, spin-polarised): 1.7 min on 16 vCPUs (Intel Xeon).", "Together these used 65 vCPU-minutes."]}}